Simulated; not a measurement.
{"formula": "Ca2Ga2Se2S3", "space_group": "P-3m1", "property": "infrared spectrum", "method": {"name": "r²SCAN+rVV10, from the harmonic vibrations at Γ and the Born charges, with the response to a field in r²SCAN", "program": "dft", "known_error": "In our tests of r²SCAN on 200 measured infrared and Raman lines of 41 crystals, half of the frequencies were within 1.6% and nine in ten within 7%, soft ones worst, but no intensity was compared with a measurement."}, "notes": ["By symmetry, the optical modes are 4A1g + 4Eg, seen in Raman spectra alone; and 4A2u + 4Eu, seen in infrared spectra alone.", "Only a few kinds of bond are examined in naming a mode's motion, so it may also stretch others.", "The lines are at their harmonic, transverse frequencies. Stability away from Γ wasn't calculated. Intensities are areas, averaged over directions and for a mole of the formula as it's written. A relative one has the largest as 100, and is null where symmetry forbids the line. Brackets give the direction of the field that is absorbed. Only the main shares of the kinetic energy are given.", "The remaining notes are on the crystal's structure and ground state.", "The gap in r²SCAN+rVV10 is typically 20 to 30% too narrow, by our tests."], "structure": {"cell": {"a": 3.933, "c": 16.138}, "sites": [["Ca", "2d", "1/3", "2/3", 0.1033], ["Ga", "2d", "1/3", "2/3", 0.6662], ["Se", "2d", "1/3", "2/3", 0.3991], ["S", "1a", 0, 0, 0], ["S", "2d", "1/3", "2/3", 0.8012]], "relaxed_in": "r²SCAN+rVV10", "starting_structure": "a calculated one, made by putting other elements into a structure from the Materials Project or the Crystallography Open Database and relaxing it with the learned potential PET-OMat"}, "values": {"infrared_active_lines": 8, "strongest_line_cm-1": 249, "its_intensity_km_per_mol": 1113, "total_intensity_km_per_mol": 2941, "highest_polar_longitudinal_frequency_cm-1": 467, "lines": [{"frequency_cm-1": 34, "symmetry": "Eg", "relative_intensity": null, "raman_active": true, "kinetic_energy": "Se 50%, Ga 48%"}, {"frequency_cm-1": 49, "symmetry": "Eu (⊥ c)", "relative_intensity": 1, "raman_active": false, "kinetic_energy": "S 32%, Ca 31%, Ga 19%"}, {"frequency_cm-1": 70, "symmetry": "A1g", "relative_intensity": null, "raman_active": true, "kinetic_energy": "Se 49%, Ga 35%"}, {"frequency_cm-1": 100, "symmetry": "Eg", "relative_intensity": null, "raman_active": true, "kinetic_energy": "S 55%, Ca 43%"}, {"frequency_cm-1": 144, "symmetry": "A2u (∥ c)", "relative_intensity": 1, "raman_active": false, "kinetic_energy": "Se 39%, Ca 37%, S 23%"}, {"frequency_cm-1": 185, "symmetry": "Eu (⊥ c)", "relative_intensity": 46, "raman_active": false, "kinetic_energy": "S 45%, Ga 29%, Se 25%", "motion": "stretches Ga–Se"}, {"frequency_cm-1": 188, "symmetry": "Eg", "relative_intensity": null, "raman_active": true, "kinetic_energy": "Ga 51%, Se 49%", "motion": "stretches Ga–Se"}, {"frequency_cm-1": 190, "symmetry": "Eu (⊥ c)", "relative_intensity": 24, "raman_active": false, "kinetic_energy": "S 53%, Se 23%, Ga 23%", "motion": "stretches Ga–Se"}, {"frequency_cm-1": 204, "symmetry": "A1g", "relative_intensity": null, "raman_active": true, "kinetic_energy": "Se 48%, Ga 20%, Ca 17%"}, {"frequency_cm-1": 228, "symmetry": "A2u (∥ c)", "relative_intensity": 3, "raman_active": false, "kinetic_energy": "Ga 43%, S 28%, Se 27%"}, {"frequency_cm-1": 230, "symmetry": "Eg", "relative_intensity": null, "raman_active": true, "kinetic_energy": "Ca 56%, S 43%"}, {"frequency_cm-1": 249, "symmetry": "Eu (⊥ c)", "relative_intensity": 100, "raman_active": false, "kinetic_energy": "S 50%, Ca 50%"}, {"frequency_cm-1": 284, "symmetry": "A1g", "relative_intensity": null, "raman_active": true, "kinetic_energy": "Ca 74%, Ga 22%"}, {"frequency_cm-1": 317, "symmetry": "A2u (∥ c)", "relative_intensity": 44, "raman_active": false, "kinetic_energy": "S 54%, Ca 43%"}, {"frequency_cm-1": 435, "symmetry": "A2u (∥ c)", "relative_intensity": 45, "raman_active": false, "kinetic_energy": "S 74%, Ga 25%", "motion": "stretches Ga–S"}, {"frequency_cm-1": 467, "symmetry": "A1g", "relative_intensity": null, "raman_active": true, "kinetic_energy": "S 72%, Ga 23%", "motion": "stretches Ga–S"}]}, "ground_state": {"method": "r²SCAN+rVV10", "program": "dft", "energy_above_hull_meV_per_atom": 35, "magnetic_order": "none"}, "notes_on_the_results": {"notes": ["The Born charges, as means over directions and each element's atoms, are 2.34 for Ca, 2.64 for Ga, −1.84 for Se and −2.09 for S. A line's dipole needn't follow from the mean Born charges, since their principal values run from −2.40 to −0.72 for Se and from −2.60 to −1.61 for S."]}, "run_times": {"this_property": ["r²SCAN+rVV10 finite-difference Γ-point phonons with their ground state (9 atoms, 144 k-points): 47 s on 16 vCPUs (Intel Xeon).", "r²SCAN DFPT permittivity and Born charges with their ground state (9 atoms, 144 k-points, further k-points of its own for the field's response): 27 s on 16 vCPUs (AMD EPYC).", "Together these used 20 vCPU-minutes."]}}